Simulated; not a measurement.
{"material": "amorphous Ge₅₀Sb₂₀Te₃₀", "nominal_atomic_percent": {"Ge": 50.0, "Sb": 20.0, "Te": 30.0}, "how_its_cells_were_made": "A learned potential (a NEP) cooled 6 melts of about 100 atoms (starting temperature 1200 K) at 0.7 K/ps, under 0.3 GPa, and another, PET-MAD, annealed them. VASP, in r²SCAN+rVV10 without spin, then relaxed each glass's atoms and volume at 0 K. The melts were cooled under a load, which was chosen to bring six trial glasses near their measured densities. So fast a quench leaves more disorder than a real glass has, and the composition may really crystallise or unmix.", "cell": "Number 2 of 6. One cell's values scatter about the glass's.", "atoms_in_the_cell": {"Ge": 50, "Sb": 20, "Te": 30}, "structure": {"method": "A learned potential's quench, last relaxed in r²SCAN+rVV10 by our DFT code.", "cubic_cell_side_angstrom": 14.436, "positions_angstrom": {"Ge": [[14.43, 14.42, 0.55], [1.43, 3.75, 13.17], [2.87, 5.69, 12.5], [2.69, 8.61, 9.74], [13.38, 5.21, 3.47], [8.78, 12.06, 2.46], [11.05, 0.73, 8.71], [7.38, 1.17, 3.64], [11.57, 3.12, 8.19], [12.38, 0.32, 10.78], [5.59, 3.03, 3.94], [10.53, 13.82, 2.3], [0.39, 6.73, 2.17], [2.23, 3.24, 0.97], [7.54, 8.79, 1.43], [2.49, 7.94, 5.53], [12.72, 3.72, 10.27], [5.76, 9.54, 3.6], [10.51, 10.31, 13.63], [13.49, 4.39, 13.74], [11.6, 3.34, 12.43], [3.36, 3.03, 6.68], [1.01, 13.99, 12.79], [0.71, 12.48, 1.8], [1.7, 1.71, 11.83], [5.69, 3.2, 11.15], [4.36, 12.23, 9.53], [4.89, 7.46, 9.61], [9.4, 4.38, 11.98], [0.08, 11.71, 9.58], [9.08, 8.37, 9.46], [3.8, 1.55, 10.59], [12.05, 13.85, 0.27], [2.95, 1.22, 8.29], [10.18, 7.91, 12.83], [13.62, 12.84, 11.54], [11.66, 7.31, 6.95], [11.66, 13.48, 6.9], [10.21, 6.43, 10.69], [7.72, 11.15, 4.59], [2.36, 10.99, 10.36], [0.77, 1.41, 4.53], [9.7, 10.06, 1.49], [8.07, 3.26, 10.13], [12.55, 11.72, 13.47], [14.25, 1.86, 10.32], [0.55, 1.83, 2.05], [14.05, 13.11, 7.59], [12.19, 3.13, 5.72], [4.28, 5.19, 10.48]], "Sb": [[9.89, 11.47, 6.8], [0.33, 1.24, 7.82], [6.98, 0.09, 6.91], [12.01, 9.82, 5.75], [4.16, 6.59, 0.27], [5.56, 4.12, 13.76], [13.42, 11.86, 3.75], [12.17, 0.05, 4.38], [2.72, 5.38, 2.42], [13.59, 7.05, 14.19], [10.73, 0.84, 12.81], [8.33, 4.69, 14.43], [2.76, 11.95, 12.94], [6.14, 13.35, 4.38], [6.78, 9.04, 10.76], [4.22, 5.84, 5.5], [10.25, 10.88, 9.65], [5.73, 7.71, 7.11], [3.7, 9.78, 1.77], [7.17, 13.01, 0.52]], "Te": [[1.05, 8.2, 7.69], [0.71, 8.82, 3.75], [12.75, 3.26, 1.71], [8.64, 0.69, 9.81], [12.87, 6.3, 10.5], [0.34, 10.56, 14.42], [1.1, 12.31, 5.57], [1.5, 7.83, 11.93], [11.12, 5.52, 4.82], [0.38, 4.06, 5.37], [3.28, 12.53, 2.37], [7.62, 7.34, 13.53], [8.76, 12.09, 12.74], [9.2, 1.41, 5.52], [4.94, 13.75, 11.6], [6.06, 2.91, 6.77], [4.22, 9.91, 5.9], [6.59, 11.07, 8.79], [8.87, 1.33, 1.47], [3.47, 1.23, 4.28], [5.85, 10.43, 14.42], [2.34, 4.53, 8.94], [8.95, 7.93, 6.89], [6.1, 6.89, 3.58], [12.83, 9.68, 9.42], [9.38, 4.52, 8.19], [10.95, 6.63, 0.59], [3.97, 13.47, 7.3], [4.59, 2.05, 0.95], [10.92, 8.72, 3.38]]}}, "density": {"method": "The volume that VASP's r²SCAN+rVV10 gave after the learned potential's quench.", "known_error": "It was about 4% under the measured density in 32 chalcogenide glasses and films.", "g_per_cm3": 5.46}, "thermal_conductivity": {"method": "Calculated by the harmonic theory of Allen and Feldman, in r²SCAN+rVV10 without spin, by our plane-wave PAW DFT code. That relaxed the cell's atoms again at its volume, to 0.003 eV/Å, and found its force constants by perturbation theory, at 300 eV and Γ. They were interpolated to 4×4×4 wavevectors. The long-ranged forces of the Born charges are left out in this cell, where the filled and empty levels at that k-point, which may be a defect's, lie within 0.5 eV, and the levels there are smeared by 0.05 eV. A mode's diffusivity sums its couplings to the others by the heat flux, and we gave that sum's delta function a Gaussian's standard deviation of 0.37 meV, which is four spacings of the lower half of the modes. The modes have Bose–Einstein statistics, and the structure is frozen at every temperature. Anharmonicity, the long free paths of sound waves, any electrons' heat and a film's interfaces are left out.", "known_error": "It usually reads low, and it failed its check on changes. For about 35 chalcogenide glasses and films at room temperature, it gave a median of about 0.75 of the measured value, and 0.6 to 1.15 for eight in ten. Most bulk selenides read about 0.7, as did Ge₂Sb₂Te₅, the best-measured film, while one laboratory's films and two Te-rich glasses mostly read high. It followed the changes among bulk Ge–Ga–Se glasses, but among like tellurides it did worse than assuming none. Other temperatures are unchecked, and many such glasses soften or crystallise below 600 K.", "at_300_k_w_per_m_k": 0.172, "along_x_y_and_z_at_300_k_w_per_m_k": [0.175, 0.165, 0.174], "by_temperature_w_per_m_k": {"100 K": 0.157, "150 K": 0.165, "200 K": 0.169, "250 K": 0.171, "300 K": 0.172, "400 K": 0.173, "500 K": 0.173, "600 K": 0.173}}, "run_times": ["r²SCAN+rVV10 relaxation, perturbation theory and Allen–Feldman sums in our DFT code (100 atoms): 1,067 s on 16 vCPUs (AMD EPYC)."]}